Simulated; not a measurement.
{"formula": "SrNi", "space_group": "Cmcm", "property": "plasma frequency and Fermi velocity", "method": {"name": "r²SCAN", "program": "The DFT code and BoltzTraP2 26.3.1", "known_error": "In our tests on 28 metals, its plasma frequencies missed the measured ones by 13% in the median and were mostly too high, most of all in the magnets Fe and FeSn, at 1.7 and 2.6 times the measured."}, "notes": ["BoltzTraP2 interpolated the bands from 335 irreducible k-points. The sums over the Fermi surface are at 300 K, without spin–orbit coupling. The plasma frequency is Drude's, unscreened. All electrons are taken to have one mean free path λ, which isn't calculated. Correlations that make electrons heavier are left out."], "values": {"plasma_frequency_eV": 2.99, "rms_fermi_velocity_1e5_m_per_s": 3.93, "resistivity_times_mean_free_path_1e-16_ohm_m2": 23.0, "lowest_plasma_frequency_eV": 2.41, "highest_plasma_frequency_eV": 3.59, "resistivity_times_mean_free_path_along_best_axis_1e-16_ohm_m2": 14.3, "resistivity_times_mean_free_path_along_worst_axis_1e-16_ohm_m2": 42.5}, "structure": {"cell": {"a": 4.499, "b": 10.966, "c": 4.184}, "sites": [["Sr", "4c", 0, 0.1412, 0.25], ["Ni", "4c", 0, 0.4605, 0.25]], "relaxed_in": "r²SCAN", "starting_structure": "a calculated one, made by putting other elements into a structure from the Materials Project or the Crystallography Open Database and relaxing it with the learned potential PET-OMat"}, "ground_state": {"method": "r²SCAN", "program": "dft", "energy_above_hull_meV_per_atom": 80, "magnetic_order": "none"}, "notes_on_the_results": {"notes": ["The plasma frequency is 3.59 eV along c, 2.85 along b and 2.41 along a, with a root mean square of 2.99. On their own k-mesh, these sums have 0.57 states per eV and atom at the Fermi level.", "The resistivity times λ is 14.3 × 10⁻¹⁶ Ω m² along c, 26.9 along b and 42.5 along a, with a harmonic mean of 23.0.", "The remaining notes are on the crystal's structure and ground state.", "Another structure of this formula, one from OQMD in space group P6_3/mmc, lies 77 meV per atom below the crystal."]}, "run_times": {"this_property": ["r²SCAN single point with band energies, 3 runs (4 atoms, 448 k-points): from 13 s (bands at 150 k-points) to 20 s (bands at 320 k-points) on 4 vCPUs (AMD EPYC), summing to 51 s.", "BoltzTraP2, band interpolation and Boltzmann transport, 2 runs (4 atoms, 4 bands): 3 s (150 irreducible k-points) and 4 s (335 irreducible k-points) on 4 vCPUs (Intel Xeon).", "Together these used 3.9 vCPU-minutes."]}}